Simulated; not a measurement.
{"formula": "Pd5Cu4Ga", "space_group": "P4/mmm", "property": "orbital make-up of the electronic states", "method": {"name": "r²SCAN, with Löwdin's projections of the states", "program": "our DFT code", "known_error": "In our tests on 61 crystals, our DFT code and VASP agreed within 0.05 eV on a centre and 1 point on a share nine times in ten, but another choice of orbitals often changes a share by 10 to 60% of itself, and typically moves a centre by 0.1 eV, or by 0.3 for an early metal's d and 0.7 for a metal's p."}, "notes": ["Our DFT code projects the states on free atoms' orbitals, made orthogonal by Löwdin's method, and our own script averages over energy, so counts and shares are approximate.", "A shell's centre is the mean energy of the middle 80% of its filled states, over all its element's atoms, and its marks are the means around their 10% and 90% points. Its count includes its share of the bonds, so a formally empty shell has one too.", "Energies are from the Fermi level, and states are counted down to −12 eV, or −17 for Ga 4s and Ga 4p. A shell may have gaps between its marks, so its centre is a mean and needn't be a level. Weight in a distant band can pull a mark far out, and the centre too.", "Densities of states are of both spins, and are converged to about 5%, except beside narrow peaks and in dips. Those at the Fermi level are averaged over about 0.1 eV, so beside a steep edge they take in its tail.", "The rest of the states lies in shells that aren't named, such as most elements' outer s, or in no orbital, as between the atoms. Most metals' empty p shells aren't projected on, so their neighbours' counts and shares take in part of that weight."], "structure": {"cell": {"a": 3.022, "c": 14.682}, "sites": [["Pd", "1a", 0, 0, 0], ["Pd", "2g", 0, 0, 0.1988], ["Pd", "2g", 0, 0, 0.4005], ["Cu", "2h", 0.5, 0.5, 0.0988], ["Cu", "2h", 0.5, 0.5, 0.2952], ["Ga", "1d", 0.5, 0.5, 0.5]], "relaxed_in": "r²SCAN", "starting_structure": "a calculated one from the Alexandria database"}, "values": {"filled_shells": {"Pd 4d": {"electrons_per_atom": 9.4, "centre_eV": -2.91, "lower_mark_eV": -4.9, "upper_mark_eV": -0.8}, "Cu 3d": {"electrons_per_atom": 9.8, "centre_eV": -2.08, "lower_mark_eV": -3.8, "upper_mark_eV": -0.9}, "Ga 4s": {"electrons_per_atom": 1.0, "centre_eV": -7.74, "lower_mark_eV": -10.0, "upper_mark_eV": -2.8}, "Ga 4p": {"electrons_per_atom": 2.2, "centre_eV": -4.39, "lower_mark_eV": -8.0, "upper_mark_eV": -0.8}}, "states_at_the_fermi_level_per_eV_per_atom": 0.25, "mean_states_per_eV_per_atom_in_ranges_from_the_fermi_level": {"−1.5 to 0 eV": 1.73, "−0.3 to 0 eV": 0.44, "0 to 0.3 eV": 0.23, "0 to 1.5 eV": 0.27}, "shares_at_the_fermi_level_percent": {"Pd 4d": 37, "Cu 3d": 24, "Ga 4p": 11, "Ga 4s": 2, "the rest": 27}, "states_at_the_fermi_level_per_eV_per_atom_of_its_element": {"Pd 4d": 0.18, "Cu 3d": 0.15, "Ga 4s": 0.041, "Ga 4p": 0.27}}, "ground_state": {"method": "r²SCAN", "program": "our DFT code", "energy_above_hull_meV_per_atom": 43, "magnetic_order": "none"}, "notes_on_the_results": {"notes": ["Within 1.5 eV of the Fermi level the density of states, per eV and atom and averaged over about 0.1 eV, is highest (3.27) at −1.30 eV. It stays above half of that from −1.88 to −0.98 eV, which reaches beyond those 1.5 eV. Within 1.5 eV of the Fermi level it is lowest (0.22) at +0.55 eV."]}, "run_times": {"this_property": ["Our DFT code, r²SCAN single point with density of states (10 atoms, 432 k-points, 2,420-point k-mesh for the density of states): 25 s on 16 vCPUs (AMD EPYC)."]}}